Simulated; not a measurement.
{"formula": "Zr(PO4)F", "space_group": "C2/c", "property": "point defect", "of": {"defect": "O on F's site"}, "method": {"name": "HSE06 supercell at one k-point, with the atoms held where r²SCAN left them after a search in PBEsol, and corrected for its size", "program": "VASP 6.6.1, with our DFT code for the band gap and the permittivities, and pydefect 0.10.1 for the correction", "known_error": "This sort of defect wasn't checked systematically, but donors' levels deeper than 0.1 eV were 0.3 eV from measured ones on average, and anion vacancies' 0.5 eV; it binds localised holes less deeply than our study in r²SCAN, by up to 2 eV in the widest gaps."}, "notes": ["Charges from +1 to −1 were calculated, in a supercell of 70 atoms whose images lie 10.7 Å apart. There, at one mean-value k-point, away from Γ, VASP relaxed eight defect structures with PBEsol, and then, with r²SCAN, the best at each charge that the defect held. A relaxation stops, often at its first step in the second functional, once it is predicted to gain under 4 meV more in the first or 8 meV in the second, and that gain is counted. One that runs out of steps may have up to 50 meV left. The size correction (after Kumagai and Oba) uses a static permittivity of 7.9 to 10.6 by axis.", "Only the nearest neighbours are listed, so longer bonds may be left out.", "The remaining notes are on the crystal's structure and ground state.", "The gap in r²SCAN is typically 20 to 30% too narrow, by our tests."], "caution": "Some of these results are doubtful; see the notes after them.", "values": {"host_band_gap_eV": 6.13, "stable_charges": [0, -1], "further_charges_may_be_stable": true, "transition_levels": [{"charges": "0/-1", "above_valence_band_eV": 0.67, "below_conduction_band_eV": 5.46}]}, "structure": {"cell": {"a": 7.717, "b": 7.373, "c": 7.715, "beta": 117.81}, "sites": [["Zr", "4c", 0.25, 0.25, 0], ["P", "4e", 0, 0.1303, 0.25], ["O", "8f", 0.0978, 0.2494, 0.1585], ["O", "8f", 0.1553, 0.0084, 0.408], ["F", "4e", 0, 0.6632, 0.25]], "relaxed_in": "r²SCAN", "starting_structure": "a guess, made by putting other elements into another crystal's structure, and relaxing or resizing it with learned potentials"}, "ground_state": {"method": "r²SCAN", "program": "our DFT code", "energy_above_hull_meV_per_atom": 7, "magnetic_order": "none"}, "notes_on_the_results": {"notes": ["VASP then ran HSE06 on two of the defect's structures and on the perfect cell, with the atoms held. Those are the states that were stable in r²SCAN or might become so, and the hybrid hasn't tested any other charge. The valence-band top is the perfect cell's highest level, moved by r²SCAN's step from its k-point to the true top, and the gap of 6.1 eV is HSE06's by our DFT code.", "As the Fermi level rises through the gap, the defect's charge goes from 0 to −1. (0/−1) lies 0.67 eV above the valence-band top and 5.46 eV below the conduction-band bottom. No positive state was found to be stable in the gap (but no starting structure put a second hole into the first one's distortion).", "Counting from the valence-band top, the study from r²SCAN's energies, in the same gap, has (0/−1) at 1.51 eV. That study's energy at a charge of 0 isn't plain r²SCAN's, whose self-interaction tends to spread a carrier. The trapped hole's energy is taken from its orbital, as calculated in the same structure without that carrier.", "At a charge of −1, it has 2 Zr at 1.94 Å, where F had 2 Zr at 2.09 Å. At a charge of 0, with one unpaired electron and 91% of the atoms' spin on two O, it has 2 Zr at 1.93 Å, where F had 2 Zr at 2.09 Å.", "With self-interaction taken out, the study in r²SCAN traps a hole 1.51 eV from the valence-band top, at a charge of 0. Methods can differ by half an eV or more on such a carrier, even on one structure.", "At a charge of +1 at least one starting structure didn't settle, or rearranged the whole cell, and is left out.", "HSE06 often makes so wide a gap too narrow, by a few tenths of an eV or, in the widest, by over 2 eV, so levels may lie further from one edge or both than is given, and one just inside the true gap may be missed."]}, "run_times": {"this_property": ["Our DFT code, r²SCAN single point (14 atoms, 45 k-points): 8 s on 4 vCPUs (Intel Xeon).", "Our DFT code, HSE06 single point with band energies (14 atoms, 45 k-points, bands at 5 k-points): 53 s on 16 vCPUs (Intel Xeon).", "Our DFT code, r²SCAN single point with band energies (14 atoms, 96 k-points, bands at 4 k-points): 11 s on 4 vCPUs (Intel Xeon).", "Our DFT code, r²SCAN DFPT Γ-point phonons, permittivity and Born charges with their ground state (14 atoms, 45 k-points, further k-points of its own for the field's response): 35 s on 16 vCPUs (Intel Xeon).", "pydefect, finite-size charge corrections, 19 runs: 2 to 4 s each on 4 vCPUs, summing to 51 s.", "Its runs, timed or not, include those on the perfect crystal, and the semilocal search for the defect's structures."]}}